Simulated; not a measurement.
{"property": "migration barrier of a dopant or an impurity", "host": "LiTaO3", "host_structure": "rhombohedral", "guest": "Na", "defect": "interstitial Na", "charge": 1, "unpaired_electrons": 0, "choice_of_charge": "Only this charge was tried. It needn't be the stable one at a given Fermi level.", "definition": "The highest point of the lowest path that was found on which the guest can travel without end in at least one direction, counted from the defect's lowest form (a form is a relaxed local minimum), at a fixed charge and spin. As for diffusion in equilibrium, the path needn't pass through that form, though a guest that starts there has to get out of it first. The guest may take a host atom's site while that atom stays beside it (within 3.3 Å for the lowest form, unless the path has a lower one, and about 4.7 Å on the way, or 0.3 Å more in the larger cell). It leaves out the energy to form the defect, and any trapping at others.", "method": "Plane-wave PAW DFT in our DFT code, on the host's r²SCAN lattice, with the supercell fixed and all atoms free. Forms were relaxed from many starts and joined by climbing-image elastic bands, in r²SCAN at 420 eV, in 80 sites with one mean-value k-point. The search then went on from its low forms and hops in 250 sites with the Γ point. In all it took 156 relaxations and 93 bands in r²SCAN. r²SCAN's barrier is from single points on the deciding structures, at 520 eV with one mean-value k-point. HSE06's adds to each of those the change from r²SCAN to HSE06 in the 80-site cell, where both relaxed the forms and the bands. HSE06 had no search of its own. The barrier has no spin polarisation. Single points at 420 eV, with the searches' k-points, then tested the lowest form and the highest saddle against r²SCAN's triplet and, if that lay under 2.5 eV above, against a start with opposite spins. Warnings about magnetism can come from those. A charged cell has a uniform background, and no correction, which would nearly cancel in a barrier. There is no zero-point, thermal, spin–orbit or added dispersion term.", "known_errors": "Against measured barriers of interstitials, r²SCAN missed 13 in covalent semiconductors, mostly silicon, by 0.11 eV on average (at worst 0.75 too low); 5 of H, Li and He in TiO₂, SnO₂ and In₂O₃ by 0.42 eV on average (at worst 1.15 too low); and 10 loosely measured ones, most in nitrides, by 0.43 eV on average (at worst 1.15 too low). HSE06 did about as well. None was of a halogen or in HfO₂, ZrO₂ or Al₂O₃, and a measured barrier can include trapping or be along a harder direction. The search can miss a lower form or path. A second one, with other random starts and twice the effort, moved 3 of 97 barriers by over 0.1 eV. VASP, on the same structures, came within 0.02 eV of 18 r²SCAN barriers of closed-shell defects in hosts with a gap, on average, and 0.11 at worst.", "migration_barrier_eV": {"r2SCAN": 2.26, "HSE06": 2.28}, "r2SCAN_barrier_is_for_travel": "in all three dimensions", "directions": {"about": "These are r²SCAN's as relaxed, and those by extent count from form A. Directions and planes are in the conventional cell, and stand for their equivalents, which together may span more dimensions than one path does. All but the lowest had a lighter search, and so are upper bounds.", "r2SCAN_barriers_by_extent_of_travel_eV": {"in all three dimensions": 2.26}}, "path": {"about": "Structures and energies here are r²SCAN's as relaxed, before the final single points, and energies count from form A. A letter stands for all of a form's copies by symmetry, and a hop may be taken either way. Up to five of the lowest forms are listed, with those on the path. Other atoms than those named may lie well off their sites.", "forms": {"A": {"r2SCAN_energy_eV": 0.0, "is": "Na on a site of Li, with a displaced Li atom 3.1 Å from it. Nearest to the guest are 3 O at 2.16 to 2.17 Å and 3 O at 2.41 to 2.46 Å."}, "B": {"r2SCAN_energy_eV": 0.76, "is": "Na 0.3 Å from a site of Li, with a displaced Li atom 2.0 Å from it. Nearest to the guest are 1 Li at 2.02 Å and 6 O at 2.16 to 2.19 Å."}, "C": {"r2SCAN_energy_eV": 0.84, "is": "Na between the sites. Nearest to the guest are 1 Li at 2.05 Å and 6 O at 2.14 to 2.22 Å."}, "D": {"r2SCAN_energy_eV": 1.41, "is": "Na on a site of Li, with a displaced Li atom 3.1 Å from it. Nearest to the guest are 3 O at 2.15 to 2.16 Å and 3 O at 2.39 to 2.46 Å."}, "E": {"r2SCAN_energy_eV": 2.16, "is": "Na 0.3 Å from a site of Li, with a displaced Li atom 2.0 Å from it. Nearest to the guest are 1 Li at 2.03 Å and 6 O at 2.15 to 2.20 Å."}}, "hops": [{"hop": 1, "between": ["A", "C"], "largest_moves": "Li by 3.0 Å and Na by 1.3 Å", "r2SCAN_energies_along_it_eV": [0.0, 0.17, 0.53, 0.95, 1.07, 0.98, 0.9, 0.84]}, {"hop": 2, "between": ["C", "B"], "largest_moves": "Na by 3.0 Å and Li by 1.6 Å", "r2SCAN_energies_along_it_eV": [0.84, 0.96, 1.22, 1.77, 2.26, 1.91, 1.43, 0.87, 0.76], "is_the_highest": true}], "a_sequence_of_hops_that_repeats": [1, 2, 2, 1], "at_the_highest_saddle": "Nearest to the guest are 2 O at 1.96 to 1.98 Å and 2 O at 2.19 to 2.24 Å."}, "r2SCAN_as_relaxed_by_sites_in_the_supercell_eV": {"80": 2.26, "250": 2.26, "80, for the larger cell's form and saddle": 2.25}, "structures": {"about": "The cells are the host's r²SCAN ones. The atoms are those within 4.5 Å of the guest, in Å from it, as r²SCAN relaxed them. The saddle needn't lie beside the lowest form.", "space_group": "R3c (161)", "conventional_cell_ang": [[5.137, 0.0, 0.0], [-2.568, 4.449, 0.0], [0.0, 0.0, 13.802]], "supercell_ang": [[0.0, 0.0, -13.802], [0.0, 14.829, 4.601], [12.842, 7.414, -4.601]], "lowest_form": ["Na 0.00 0.00 0.00", "O -0.97 1.86 0.51", "O 2.10 -0.07 0.50", "O -1.05 -1.83 0.48", "O 0.64 1.44 -1.83", "O -1.57 -0.19 -1.84", "O 0.91 -1.37 -1.83", "Li 0.00 -2.98 -0.89", "Ta -2.59 -1.50 -0.89", "Ta 0.01 2.99 -0.90", "Ta 2.61 -1.49 -0.89", "O -1.61 0.21 2.73", "Ta 0.01 -0.01 -3.18", "O -3.15 -0.05 0.45", "O 1.57 -2.74 0.44", "O 1.01 1.31 2.73", "O 1.58 2.78 0.45", "O 0.68 -1.51 2.77", "Ta -2.59 1.51 1.44", "Ta 2.62 1.51 1.43", "Ta 0.02 -3.00 1.62", "Li -2.56 -1.49 2.10", "Li -0.01 2.97 2.09", "Li 2.61 -1.44 2.10", "Ta 0.01 0.04 3.74", "Li -2.56 1.47 -2.49", "Li 2.57 1.49 -2.49", "O -1.81 -3.01 -1.84", "O -1.63 3.18 -1.85", "O 3.57 -0.17 -1.85", "Li 0.02 -2.97 -2.95", "O -0.99 1.30 -4.13", "O 1.66 0.21 -4.12", "O -0.61 -1.53 -4.17", "O -1.94 2.92 2.80", "O -1.57 -3.12 2.83"], "highest_saddle": ["Na 0.00 0.00 0.00", "O 0.46 -1.26 -1.43", "O -0.42 1.16 1.55", "O -1.79 0.69 -1.05", "O 1.77 -0.72 1.17", "Li -1.40 -0.79 1.95", "Li 1.44 0.76 -1.97", "O 0.36 2.36 -1.00", "O -0.29 -2.37 1.20", "Ta -1.36 2.33 -0.05", "Ta 1.36 -2.38 -0.15", "Ta 1.33 0.79 2.34", "Ta -1.30 -0.80 -2.46", "O -2.21 -2.05 -1.13", "O 2.30 2.05 1.28", "O 3.20 0.66 -1.05", "O -0.27 0.54 -3.39", "O -3.21 -0.79 1.27", "O 0.33 -0.56 3.55", "O -2.92 2.07 1.21", "O 3.01 -2.09 -1.02", "Li 1.29 -2.23 2.88", "Li 3.80 -0.75 0.60", "Li -1.23 2.19 3.02", "Li 1.29 3.67 0.60", "O -0.64 3.73 1.20", "O 0.65 -3.90 -1.01", "O 2.26 -0.53 -3.38", "O -2.28 0.50 3.51", "O -0.69 -2.30 -3.47", "Li -3.81 0.74 -1.69", "Li -1.27 -3.75 -1.73", "O 0.69 2.16 3.68", "O 2.22 -3.53 1.26", "O -2.30 3.58 -1.06", "Ta -3.80 -2.22 -0.11", "O 1.91 2.14 -3.35", "Ta 3.86 2.19 -0.10", "Ta -1.26 -3.73 2.18"]}, "warnings_in_any_run_including_those_set_aside": {"cutoff_below_recommended": "The cutoff of 420 eV is below the recommended 500 eV.", "changed_orbitals": "An atom's p, d or f electrons moved to other orbitals or atoms between two SCF runs.", "neb_end_point": "The last end point is at least 0.800 eV higher than another geometry on the same side of the energy maximum, so the barrier from this end point is underestimated.", "barrier_in_doubt": "The path is highest at an end point, so it has no barrier, to the accuracy of force_tolerance.", "lost_moment": "An atom or the cell lost its initial magnetic moment."}, "run_times": ["a first look at one charge, with several r²SCAN relaxations side by side, in our DFT code (81 atoms): 163 s on 16 vCPUs (AMD EPYC).", "a stretch of the search, which is many r²SCAN relaxations and elastic bands, in our DFT code, 3 runs (81 to 251 atoms): 1,298 to 6,203 s each on 16 vCPUs (AMD EPYC).", "r²SCAN single point, in our DFT code, 2 runs (81 atoms): 16 to 20 s each on 16 vCPUs (AMD EPYC).", "r²SCAN single point, at the higher cutoff and on the finer mesh, in our DFT code, 2 runs (251 atoms): 63 to 75 s each on 16 vCPUs (AMD EPYC).", "relaxations in r²SCAN and then in HSE06, in our DFT code (81 atoms): 57 s on 16 vCPUs (AMD EPYC).", "elastic bands in r²SCAN and then in HSE06, with their ends' relaxations, in our DFT code (81 atoms): 325 s on 16 vCPUs (AMD EPYC).", "HSE06 single point, in our DFT code (81 atoms): 45 s on 16 vCPUs (AMD EPYC).", "r²SCAN single points that test a closed shell against spin-polarised states, in our DFT code, 3 runs (81 to 251 atoms): 41 to 125 s each on 16 vCPUs (AMD EPYC)."]}